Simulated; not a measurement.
{"formula": "Cs3Sc2Cl9", "space_group": "R-3c", "property": "lattice thermal conductivity", "of": {"temperature_K": 600}, "method": {"name": "the phonons' Boltzmann equation with three-phonon, four-phonon and isotope scattering, and wave-like tunnelling between branches, on forces from r²SCAN+rVV10", "program": "The DFT code, phono3py 4.13 and FourPhonon 1.3, with our own scripts for the force constants", "known_error": "In our tests near 300 K, some in PBEsol, crystals that were too anharmonic for this method or had imaginary modes came out at 0.3 to 4 times the measured value."}, "notes": ["An element's sites are numbered in the order in which the structure lists them.", "Wavevectors q are in the reciprocal axes of the conventional cell.", "The remaining notes are on the crystal's structure and ground state.", "The gap of a halide in r²SCAN+rVV10 is typically 25 to 35% too narrow, by our tests."], "caution": "Some of these results are doubtful; see the notes after them.", "values": {"conductivity_W_per_m_K": null}, "structure": {"cell": {"a": 12.598, "c": 17.848}, "sites": [["Cs", "18e", 0.339, 0, 0.25], ["Sc", "12c", 0, 0, 0.1518], ["Cl", "18e", 0.847, 0, 0.25], ["Cl", "36f", 0.0035, 0.1694, 0.4118]], "relaxed_in": "r²SCAN+rVV10", "starting_structure": "a measured one from the Crystallography Open Database"}, "ground_state": {"method": "r²SCAN+rVV10", "program": "dft", "energy_above_hull_meV_per_atom": 0, "magnetic_order": "none"}, "notes_on_the_results": {"notes": ["The conductivity isn't settled, since in displacements as large as thermal motion's at 600 K the cubic forces are 32.7% of the harmonic ones, and we trust force constants of the lattice at rest only up to 30%. The fitted force constants give no imaginary phonon.", "Its phonons' widths are on average 12.0% of their frequencies, where we trust this perturbation theory only up to 8%. Without four-phonon scattering, whose calculated rates are unsure once they are so high, the mean width would be 7.2%. The solution itself came to 0.38 W/(m K), as a mean over directions. That and the figures below may be far off, and count as no values. In our tests, crystals that were too anharmonic mostly came out at 0.4 to 0.9 times their measured conductivities, but CuI at 4 times. The force constants were fitted to the forces in 50 randomly displaced supercells, with Born charges found by perturbation theory with r²SCAN.", "By direction, the solution came to 0.37 W/(m K) in the plane of a and b, and 0.40 along c.", "The heat capacity is 1.40 MJ/(m³ K). In displacements as large as classical thermal motion's, the cubic forces are 33% of the harmonic ones. The strongest bonds set that figure, which says little of a loosely held atom. Over all the modes, most of which carry little heat, the phonons' widths are on average 12.0% of their frequencies, and would be 7.2% without four-phonon scattering. Four-phonon collisions make 24% of the scattering of those that carry the heat.", "Half of the heat is carried by phonons below 28 cm⁻¹, and nine tenths below 142, in a spectrum that reaches 383 and whose widest gap runs from 267 to 301. Half is carried by free paths of over 4.9 nm, in modes that hold 0.79% of the heat capacity. Half is carried by phonons that are faster than 1.7 km/s, and half by those that live longer than 2.5 ps. These medians follow whichever modes still carry the heat, so more scattering can raise them.", "By frequency, in steps of 50 cm⁻¹ from zero, the shares of the heat are 77, 8, 5, 0, 1, 1 and 3%, with 5% above 350. By branch, counted from the lowest at each wavevector, the first 6 carry 18, 23, 27, 4, 2 and 1%, and the other 78 together 25%.", "These are the 8 modes with the largest shares of the heat on this mesh of 225 wavevectors, each with its number of equivalent wavevectors, its frequency, speed and lifetime, and their joint share: branch 3 at q = (1/5, 0, 0), ×6, 20 cm⁻¹, 3.2 km/s, 8.6 ps, 9.7%; branch 2 at q = (1/5, 0, 0), ×6, 11 cm⁻¹, 1.9 km/s, 15 ps, 5.7%; branch 3 at q = (0, 1/5, 1/3), ×6, 26 cm⁻¹, 2.8 km/s, 3.9 ps, 3.0%; branch 3 at q = (1/5, 0, 1/3), ×6, 26 cm⁻¹, 2.8 km/s, 3.8 ps, 2.9%; branch 1 at q = (1/5, 0, 0), ×6, 10 cm⁻¹, 1.6 km/s, 9.8 ps, 2.7%; branch 3 at q = (1/5, 1/5, 0), ×6, 34 cm⁻¹, 3.0 km/s, 3.2 ps, 2.5%; branch 3 at q = (1/5, 1/5, 1/3), ×12, 37 cm⁻¹, 2.6 km/s, 2.0 ps, 2.3%; branch 2 at q = (0, 1/5, 1/3), ×6, 17 cm⁻¹, 1.8 km/s, 6.5 ps, 2.2%. The modes nearest Γ also stand for the longer waves that the mesh misses, so their shares, and those of the lowest frequencies, depend on the mesh. The four-phonon rates are sampled at random, so the lifetime and share of a mode that is scattered mostly that way can be far off.", "It would be 22% higher without four-phonon scattering, the same with one isotope of each element, and the same by relaxation times, which treat every collision as resisting the flow. Tunnelling between modes gives 45% of it, or 0.17 W/(m K), which is left out of the shares of the heat above. Our own correction for the longest sound waves, which phono3py's mesh samples poorly, gives 8% of the conductivity. In grains of 100 nm, whose walls scatter every phonon, it is 0.36 W/(m K), or 95% as much. That includes 0.17 W/(m K) of tunnelling, which was calculated again with the walls' scattering added to the modes' widths. Of the heat in those grains, tunnelling aside, half is carried below 30 cm⁻¹ and nine tenths below 178, and the lowest three branches carry 65%. With tunnelling, the conductivity within such a grain is 0.34 W/(m K) along a, 0.34 along b and 0.39 along c. Tunnelling isn't calculated again for the mean values without four-phonon scattering and with one isotope of each element, but is held at 0.17 W/(m K).", "By the fitted force constants, the lowest optical mode at Γ is 43 cm⁻¹, moving the atoms mostly along c, with 74% of its kinetic energy on Cs and 18% on Cl (12% on Cl2); and the lowest mode of the waves that double the cell, at q = (1/2, 0, 1/2), is 30 cm⁻¹, moving the atoms mostly along c, with 62% of its kinetic energy on Cs and 29% on Cl (20% on Cl2). Under 40 cm⁻¹ the fit can be off by tens of cm⁻¹, and can hide a weak instability. A mode can be low because its atoms are heavy, so these shares needn't show which atom is held most loosely.", "At 600 K its phonons are strongly damped. Heat then also shifts their frequencies, which is left out, and can change the value by a third or more.", "A separate calculation of its harmonic spectrum, by frozen waves, found no imaginary mode at its own wavevectors."]}, "run_times": {"this_property": ["Drawing of randomly displaced supercells: 4 s on 4 vCPUs (AMD EPYC).", "r²SCAN+rVV10 single point, 54 runs: from 8 s (112 atoms, 1 k-point) to 58 s (140 atoms, 4 k-points) on 16 vCPUs, summing to 19 min.", "r²SCAN DFPT permittivity and Born charges with their ground state (28 atoms, 3×3×3 k-mesh, further k-points of its own for the field's response): 31 s on 16 vCPUs (AMD EPYC).", "phono3py and FourPhonon, phonon Boltzmann transport with three-phonon scattering and randomly sampled four-phonon processes, after a fit of force constants to given forces (28 atoms, 225 three-phonon q-points): 5.8 min on 16 vCPUs (AMD EPYC).", "Together these used 6.7 vCPU-hours."]}}